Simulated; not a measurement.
{"formula": "NaSbF4", "space_group": "P2_1/c", "property": "vacancy", "of": {"defect": "Na vacancy", "charge": 0}, "method": {"name": "r²SCAN+rVV10 supercell, relaxed in a fixed cell", "program": "dft", "known_error": "In 25 pure metals the vacancy's energy was 0.3 eV from the measured one on average and up to 1.1 eV off, and five vacancies other than O's in compounds with a gap were 0.2 to 1.1 eV too low; no alloy or metallic compound was checked, and of magnetic compounds only two oxides, whose O vacancies were 0.3 and 0.9 eV too high."}, "notes": ["Only the neutral defect was calculated, though in a crystal with a gap a charged one may cost less.", "The values leave out spin–orbit coupling.", "The remaining notes are on the crystal's structure and ground state.", "The gap of a halide in r²SCAN+rVV10 is typically 25 to 35% too narrow, by our tests."], "caution": "The crystal's structure or ground state is in some doubt; see the notes after the results.", "values": {"formation_energy_with_its_atom_put_in_its_element_eV": null, "element_as": null, "change_of_net_moment_muB": null}, "structure": {"cell": {"a": 7.87, "b": 5.316, "c": 8.486, "beta": 97.54}, "sites": [["Na", "4e", 0.1221, 0.2203, 0.1478], ["Sb", "4e", 0.336, 0.7366, 0.3709], ["F", "4e", 0.1221, 0.5653, 0.8488], ["F", "4e", 0.1631, 0.0353, 0.9166], ["F", "4e", 0.2623, 0.5997, 0.157], ["F", "4e", 0.394, 0.0449, 0.2332]], "relaxed_in": "r²SCAN+rVV10", "starting_structure": "a measured one from the Crystallography Open Database"}, "ground_state": {"method": "r²SCAN+rVV10", "program": "dft", "energy_above_hull_meV_per_atom": 0, "magnetic_order": "none"}, "notes_on_the_results": {"notes": ["Its energy isn't settled. Of the 56 atoms over 5.0 Å away, it moves 1 by more than the 0.5 Å that is allowed. The largest such move is F's 0.67 Å, so the supercell may be too small for it, or the crystal unstable. In a supercell of 96 atoms that repeats every 10.8 Å, the calculation gave 5.36 eV for the vacancy, against bcc Na (space group Im-3m). The cell's net moment changed by 1.00 μB. A lone vacancy's energy in this crystal may be very different, so nothing here counts as a value. A learned potential (PET-OMat) gave DFT its first guess.", "The remaining notes are on the crystal's structure and ground state.", "Its volume ends 8% smaller than in the measured structure from which it began. The calculation leaves out thermal and zero-point expansion.", "Learned potentials relaxed some other structures of this formula and put them higher, and DFT didn't calculate them, so one may still be lower."]}, "run_times": {"this_property": ["The learned potential PET-OMat, relaxations of a supercell with a vacancy (95 atoms, 1 defect position): 5.3 min on 16 vCPUs (AMD EPYC).", "r²SCAN+rVV10 relaxation in a fixed cell, 5 runs (6 k-points): from 45 s (96 atoms, 8 steps) to 3.6 min (95 atoms, spin-polarised, 16 steps) on 16 vCPUs (AMD EPYC), summing to 11 min.", "r²SCAN+rVV10 single point, 9 runs: from 7 s (24 atoms, 48 k-points) to 2.5 min (95 atoms, 6 k-points, spin-polarised) on 16 vCPUs (AMD EPYC), summing to 10 min.", "r²SCAN+rVV10 single point (24 atoms, 24 k-points): 12 s on 4 vCPUs (AMD EPYC).", "Together these used 7.1 vCPU-hours.", "Its runs, timed or not, include those on the perfect crystal, but not any shared ones behind its element's energy."]}}